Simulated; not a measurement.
{"formula": "Cs4SrCa3Br12", "space_group": "Im-3m", "property": "orbital make-up of the electronic states", "method": {"name": "r²SCAN+rVV10, with Löwdin's projections of the states", "program": "our DFT code", "known_error": "In our tests on 61 crystals, our DFT code and VASP agreed within 0.05 eV on a centre and 1 point on a share nine times in ten, but another choice of orbitals often changes a share by 10 to 60% of itself, and typically moves a centre by 0.1 eV, or by 0.3 for an early metal's d and 0.7 for a metal's p."}, "notes": ["Our DFT code projects the states on free atoms' orbitals, made orthogonal by Löwdin's method, and our own script averages over energy, so counts and shares are approximate.", "A shell's centre is the mean energy of the middle 80% of its filled states, over all its element's atoms, and its marks are the means around their 10% and 90% points. Its count includes its share of the bonds, so a formally empty shell has one too.", "Energies are from the valence-band top, and states are counted down to −17 eV. A shell may have gaps between its marks, so its centre is a mean and needn't be a level. Weight in a distant band can pull a mark far out, and the centre too.", "The shares of the highest filled and the lowest empty state are means over any states that are degenerate with them. Those within 0.3 eV can differ, since a flatter band nearby can outweigh that state.", "The empty d shells of Sr and Ca are projected on for the shares, and not for the counts.", "The empty d shell of Cs isn't projected on, so the other atoms' shares take in part of that weight.", "The d shells of Sr and Ca are wide enough to take in part of the neighbours' states, so their weight in the filled states can be too high.", "These states are calculated without spin–orbit coupling, which would split Br 4p and Cs 5p.", "The remaining notes are on the crystal's structure and ground state.", "The gap of a halide in r²SCAN+rVV10 is typically 25 to 35% too narrow, by our tests."], "caution": "Some of these results are doubtful; see the notes after them.", "structure": {"cell": {"a": 11.441}, "sites": [["Cs", "8c", 0.25, 0.25, 0.25], ["Sr", "2a", 0, 0, 0], ["Ca", "6b", 0, 0.5, 0.5], ["Br", "12d", 0.25, 0, 0.5], ["Br", "12e", 0.2559, 0, 0]], "relaxed_in": "r²SCAN+rVV10", "starting_structure": "a calculated one from the Alexandria database"}, "values": {"filled_shells": {"Cs 5p": {"electrons_per_atom": 6.0, "centre_eV": -6.65, "lower_mark_eV": -6.7, "upper_mark_eV": -6.6}, "Br 4p": {"electrons_per_atom": 5.8, "centre_eV": -1.04, "lower_mark_eV": -1.9, "upper_mark_eV": -0.3}}, "shares_within_0.3_eV_of_the_valence_band_top_percent": {"Br 4p": 99, "the rest": 1}, "shares_within_0.3_eV_of_the_conduction_band_bottom_percent": {"Ca 3d": 14, "Sr 4d": 4, "Br 4p": 1, "the rest": 81}, "shares_of_the_highest_filled_state_percent": {"Br 4p": 100}, "shares_of_the_lowest_empty_state_percent": {"the rest": 100}}, "ground_state": {"method": "r²SCAN+rVV10", "program": "our DFT code", "energy_above_hull_meV_per_atom": 15, "magnetic_order": "none"}, "notes_on_the_results": {"notes": ["The highest energy at which Cs 5p holds most of the states is −6.59 eV, and the next band begins 3.80 eV above that.", "The rest of the states lies in shells that aren't named, such as most elements' outer s, or in no orbital, as between the atoms. At the conduction-band bottom it is so large that the named shells are a poor description. Most metals' empty p shells aren't projected on, so their neighbours' counts and shares take in part of that weight."]}, "run_times": {"this_property": ["Our DFT code, r²SCAN+rVV10 single point with density of states, 2 runs (20 atoms, 3×3×3 k-mesh, 7×7×7 k-mesh for the density of states): 14 to 45 s each on 16 vCPUs (AMD EPYC).", "Of these, the runs added for the analysis of the shells (methods run: r²SCAN+rVV10) used 3.7 vCPU-minutes.", "Of these, the runs added for the analysis of the band edges (methods run: r²SCAN+rVV10) used 12 vCPU-minutes.", "A calculation may also rest on runs that weren't added for it."]}}